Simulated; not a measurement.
{"formula": "KAl3(SO4)2(OH)6", "space_group": "R-3m", "property": "relaxed structure and ground state", "method": {"name": "LDA", "program": "dft", "in_general": "The crystal is relaxed with density functional theory in a plane-wave PAW code, using LDA, the local density approximation, with spin. DFT starts from a learned potential's guess (PET-MAD or PET-OMat) where that lies near the starting structure, and from the starting structure too where the guess goes far. A few collinear magnetic orders are tried wherever a moment survives, and the relaxation keeps the starting symmetry unless such an order lowers it. All this is at 0 K, for perfectly ordered crystals, without zero-point energy, spin–orbit coupling, a Hubbard U or long-range dispersion forces.", "caveats": ["Its PAW files were made for PBE, and in tests two programs' LDA formation energies typically differed by 0.01 eV per atom, and by 0.02 in oxides."]}, "structure": {"cell": {"a": 6.911, "c": 16.598}, "sites": [["K", "3a", 0, 0, 0], ["Al", "9d", 0.5, 0, 0.5], ["H", "18h", 0.1329, 0.8671, 0.5538], ["S", "6c", 0, 0, 0.3079], ["O", "6c", 0, 0, 0.3964], ["O", "18h", 0.1165, 0.8835, 0.7219], ["O", "18h", 0.1266, 0.8734, 0.1397]], "relaxed_in": "LDA", "starting_structure": "a measured one from the Crystallography Open Database", "before_relaxation": {"space_group": "R-3m", "cell": {"a": 7.02, "c": 17.223}, "sites": [["K", "3a", 0, 0, 0], ["Al", "9d", 0.5, 0, 0.5], ["H", "18h", 0.1593, 0.8407, 0.5467], ["S", "6c", 0, 0, 0.3029], ["O", "6c", 0, 0, 0.3871], ["O", "18h", 0.1155, 0.8845, 0.7266], ["O", "18h", 0.1259, 0.8741, 0.1426]]}}, "values": {"volume_Å3_per_atom": 8.8, "density_g_per_cm3": 3.01, "formation_energy_eV_per_atom": -2.188, "band_gap_eV": 5.82, "least_direct_gap_eV": 6.38, "magnetic_order": "none"}, "measured": ["Measured at an unlisted temperature: a = 7.020 Å and c = 17.223 Å (Neues Jahrbuch für Mineralogie, Monatshefte, page 406, 1976; COD 9009284). The relaxed volume is 6.6% smaller. In the measured cell, the relaxed fractional coordinates put every atom but H within 0.16 Å of its measured place, and every H within 0.35 Å. A measured place of H is often rough, above all where it was found with X-rays, which hardly see H and put it too near the atom that it is bonded to."], "notes_on_the_results": {"notes": ["Relaxed KAl₃(SO₄)₂(OH)₆: space group R-3m, 26 atoms in the primitive cell, 8.80 Å³ per atom, 3.01 g/cm³", "Neighbours: K has 12 O (6 at 2.75 and 6 at 2.77 Å) [distorted KO₁₂ icosahedron]. Al has 6 O (4 at 1.86 and 2 at 1.94 Å) [AlO₆ octahedron]. H has 1 O at 0.99 Å, and faces 1 O at 1.79 Å (O–H···O 179°). S has 4 O (1 at 1.47 and 3 at 1.48 Å). O1 has 1 S at 1.47 Å. O2 has 1 S at 1.48 Å, 1 Al at 1.94 Å (S–O–Al 128°) and 1 K at 2.75 Å. O3 has 1 H at 0.99 Å, 2 Al at 1.86 Å (Al–O–Al 137°) and 1 K at 2.77 Å. The shortest K–Al distance is 3.41 Å and Al–Al 3.46 Å.", "DFT ends in this structure both from the starting structure and from a learned potential's guess.", "Formation energy: −2.188 eV per atom, from bcc K (space group Im-3m), fcc Al (space group Fm-3m), H₂ molecules, orthorhombic S₈ (space group Fddd) and O₂ molecules.", "Magnetism: no moments survive from a start with parallel spins.", "Band gap (LDA): 5.82 eV, indirect, from the zone-boundary point k = (0.5, 0, 0.5) to Γ. The least direct gap is 6.38 eV, at Γ. Here k is in the reciprocal axes of the conventional cell."]}, "run_times": {"this_calculation": ["LDA single point, 3 runs (26 atoms): from 9 s (6×6×6 k-mesh) to 13 s (50 k-points, spin-polarised) on 4 vCPUs (AMD EPYC), summing to 32 s.", "LDA relaxation, 2 runs (26 atoms): 11 s (50 k-points, 7 steps) and 13 s (3×3×3 k-mesh, 10 steps) on 4 vCPUs (AMD EPYC).", "LDA single point with band energies, 2 runs (26 atoms, 50 k-points): 7 s (bands at 32 k-points) and 7 s (bands at 8 k-points) on 4 vCPUs (AMD EPYC).", "Together these used 4.7 vCPU-minutes."]}}